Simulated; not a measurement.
{"formula": "Co3Al3Si4", "space_group": "Im-3m", "property": "electron–phonon coupling and superconductivity", "method": {"name": "Harmonic phonons and their coupling to the electrons by linear response in r²SCAN, without spin–orbit coupling, and then the isotropic Eliashberg equations, with an assumed μ* of 0.13, the conventional value (arXiv:cond-mat/9604124), which we take at the phonons' root mean square energy", "program": "dft", "known_error": "In our tests on 39 superconductors it gave 0.3 to 5.5 times the measured transition temperature, and typically 1.3 times, on 20 its λ was typically 1.5 times the value inferred from experiment, and a few metals that hardly superconduct, or don't, got transitions of up to 12 K."}, "notes": ["The mesh of phonons stands for a supercell 14 Å wide. The electrons' smearing of 0.4 eV, with which the phonons were calculated, can hide a weak charge-density wave. For the sums over the Fermi surface, the phonons and their coupling were interpolated onto a much denser mesh.", "A transition temperature of zero means that none was found down to 0.1 K.", "The remaining notes are on the crystal's structure and ground state.", "r²SCAN puts the magnetic metals Cr, Fe and Co too low in energy beside many of their compounds, so one that has been made can seem unstable, most of all where that element is among its competing phases."], "caution": "Some of these results are doubtful; see the notes after them.", "values": {"electron_phonon_coupling_lambda": 0.31, "lambda_by_the_element_that_moves": {"Co": 0.1, "Al": 0.09, "Si": 0.12}, "three_lowest_branches_share_of_lambda_percent": 22, "most_strongly_coupled_share_of_the_zone_that_gives_half_of_lambda_percent": 44, "superconducting_temperature_K": 0.0, "superconducting_temperature_at_other_mu_star_K": {"0.10": 0.14, "0.16": 0}, "superconducting_temperature_anisotropic_K": 0.0, "sommerfeld_coefficient_with_phonon_enhancement_mJ_per_K2_per_mol_of_formula_units": 7.5, "states_of_both_spins_at_fermi_level_per_eV_per_atom": 0.24, "plasma_energy_eV": 3.4, "root_mean_square_fermi_speed_1e6_m_per_s": 0.49, "coupling_weighted_logarithmic_mean_phonon_energy_meV": 23, "coupling_weighted_root_mean_square_phonon_energy_meV": 30, "lambda_times_mean_square_phonon_energy_meV2": 290, "phonon_energy_below_which_half_of_lambda_lies_meV": 27, "highest_phonon_energy_meV": 56}, "structure": {"cell": {"a": 8.037}, "sites": [["Co", "12e", 0.3349, 0, 0], ["Al", "12d", 0.25, 0, 0.5], ["Si", "16f", 0.1608, 0.1608, 0.1608]], "relaxed_in": "r²SCAN", "starting_structure": "a calculated one from the Materials Project"}, "ground_state": {"method": "r²SCAN", "program": "dft", "energy_above_hull_meV_per_atom": 41, "magnetic_order": "none"}, "notes_on_the_results": {"notes": ["The density of states is averaged over much less than 0.1 eV, and a mean over that range differs from it.", "With an eighth of the points on the mesh for the Fermi surface, λ comes out 4% lower. The full mesh's density of states is within 3% of the converged one. The phonons' own mesh wasn't refined."]}, "run_times": {"this_property": ["r²SCAN single point, 2 runs (20 atoms): 7 s (32 k-points) and 13 s (7×7×7 k-mesh) on 4 vCPUs (Intel Xeon).", "r²SCAN relaxation (20 atoms, 6×6×6 k-mesh, 2 steps): 11 s on 4 vCPUs (AMD EPYC).", "r²SCAN DFPT electron–phonon coupling with its ground state, Boltzmann resistivity and Eliashberg equations (20 atoms, 4×4×4 k-mesh, 2×2×2 q-mesh, 12×12×12 fine k- and q-mesh): 16 min on 60 vCPUs (AMD EPYC).", "Together these used 16 vCPU-hours."]}}